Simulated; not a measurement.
{"formula": "Ni2CuAl4", "space_group": "R-3m", "property": "relaxed structure and formation energy", "method": {"name": "r²SCAN", "program": "dft", "known_error": "On alloys and other crystals with few anions or none in our tests, it missed measured formation enthalpies by 0.05 eV per atom and volumes by 1.5% on average. Its competing phases and elements may have used any of our builds. Put on one zero, their energies agreed within 0.13 meV per atom in nine of ten, but about one magnetic run in fifty ended in another state."}, "notes": ["A learned potential took the relaxation's first steps, and DFT finished it. No distortion of lower symmetry was looked for, except any that an order of spins or orbitals brings, so the crystal may be unstable against one.", "The hull is built from a list of measured and predicted phases of these elements, in the same method. Most of those were relaxed by a learned potential and then loosely by DFT, which in a few left the potential's cell as it was.", "In our tests the cohesive energies of 22 transition metals missed by 0.4 eV per atom on average, and a compound carries its elements' errors in proportion.", "The states at the Fermi level are averaged over about 0.1 eV.", "A label such as Al1 counts that element's sites, in the structure's order.", "The formation energy is relative to ferromagnetic fcc Ni, fcc Cu and fcc Al.", "Our list of phases has no other structure of this formula, so none was compared."], "structure": {"cell": {"a": 4.059, "c": 19.587}, "sites": [["Ni", "6c", 0, 0, 0.253], ["Cu", "3a", 0, 0, 0], ["Al", "6c", 0, 0, 0.1297], ["Al", "6c", 0, 0, 0.3821]], "relaxed_in": "r²SCAN", "before_relaxation": {"source": "a calculated one from the Alexandria database", "space_group": "R-3m", "cell": {"a": 4.093, "c": 19.803}, "sites": [["Ni", "6c", 0, 0, 0.2529], ["Cu", "3a", 0, 0, 0], ["Al", "6c", 0, 0, 0.1299], ["Al", "6c", 0, 0, 0.3826]]}}, "values": {"formation_energy_eV_per_atom": -0.488, "energy_above_hull_meV_per_atom": 49, "cohesive_energy_eV_per_atom": 4.43, "band_gap_eV": 0.0, "states_at_fermi_level_per_eV_per_atom": 0.33, "unenhanced_sommerfeld_coefficient_mJ_per_K2_per_mol_of_atoms": 0.78, "density_g_per_cm3": 5.15, "volume_Å3_per_atom": 13.31, "magnetic_order": "none", "dimensions_of_bonding": 3, "is_polar": false, "nearest_neighbours_Å": {"Ni–Al": 2.42, "Cu–Al": 2.53}, "neighbours": {"Ni": "8 Al (4 at 2.42 and 4 at 2.53 Å) and 3 Cu at 2.82 Å", "Cu": "8 Al (6 at 2.53 and 2 at 2.54 Å) and 6 Ni at 2.82 Å", "Al1": "4 Ni (1 at 2.42 and 3 at 2.53 Å), 1 Cu at 2.54 Å and 6 Al (3 at 2.76 and 3 at 2.83 Å)", "Al2": "4 Ni (3 at 2.42 and 1 at 2.53 Å), 3 Cu at 2.53 Å and 3 Al at 2.83 Å"}, "shortest_distances_of_other_pairs_Å": {"Ni–Ni": 3.92}, "lowest_mixture_of_other_formulas": [{"formula": "Ni3CuAl6", "space_group": "Pm", "share_of_atoms": 0.752, "formation_energy_eV_per_atom": -0.556, "structure_is_from": "our own calculations"}, {"formula": "Ni2Al3", "space_group": "P-3m1", "share_of_atoms": 0.15, "formation_energy_eV_per_atom": -0.64, "structure_is_from": "the Materials Project"}, {"formula": "Cu9Al4", "space_group": "P-43m", "share_of_atoms": 0.098, "formation_energy_eV_per_atom": -0.23, "structure_is_from": "the Materials Project"}], "energy_above_that_mixture_meV_per_atom": 49}, "notes_on_the_results": {"notes": ["The relaxed crystal is itself among the listed phases, one from Alexandria.", "No lower state came from starting with parallel or opposed spins."]}, "run_times": {"relaxation_and_ground_state": ["The learned potential PET-OMat, first guess at the structure, which DFT may not use (7 atoms): 11 s on 4 vCPUs (AMD EPYC).", "r²SCAN single point, 9 runs: from 8 s (7 atoms, 392 k-points, light settings) to 25 s (14 atoms, 196 k-points, spin-polarised, light settings) on 4 vCPUs (Intel Xeon), summing to 2.3 min.", "r²SCAN single point, 2 runs (14 atoms, 196 k-points, spin-polarised, light settings): 5 to 6 s each on 16 vCPUs (AMD EPYC).", "r²SCAN relaxation (7 atoms, 500 k-points, 6 steps): 19 s on 4 vCPUs (Intel Xeon).", "r²SCAN single point with band energies (7 atoms, 500 k-points, bands at 213 k-points): 17 s on 4 vCPUs (Intel Xeon).", "Together these used 15 vCPU-minutes."]}}